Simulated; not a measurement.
{"material": "amorphous Hf₅₉Zr₄₁ oxide", "family": "amorphous high-κ oxides", "design": {"base": "Hf", "second": "Zr", "second_percent": 41, "third": null, "third_percent": 0, "fourth": null, "fourth_percent": 0, "nitrogen": 0}, "nominal_atomic_percent": {"Hf": 19.67, "O": 66.67, "Zr": 13.67}, "method": "The learned potential PET-MAD-S 1.6 cooled 6 melts of about 102 atoms (starting temperature 3900 to 4400 K) at 86 to 97 K/ps, with its pressure corrected to DFT's, to 45% of their starting temperature, and then to 300 K in a few ps. r²SCAN+rVV10 then relaxed each glass's atoms and volume at 0 K. Springs kept the hot anions from pairing. So fast a quench leaves more disorder than a real glass has, and the composition may really crystallise or unmix. VASP then calculated the cells in r²SCAN+rVV10 at one k-point, without spin. A cell counts as relaxed if no force is over 0.15 eV/Å. A learned potential proposes how the ions follow a strain or a field, and directions in which it slides are pinned. That can leave one cell's modulus a fifth too high. The moduli are Voigt's averages, an upper bound. Neighbours are counted within 1.32 times the cation's usual distance to its three nearest anions, and their means are over the cations. The mean bond length averages each kind of bond's median. The formation energy is from the elements' crystals and molecules, whose runs had their own cutoff and k-meshes, with no correction. The electrons' responses are plain r²SCAN's. The spectrum is of independent electrons on a finer mesh, with the empty bands raised by HSE06's shift. Tauc's line is fitted where α is 30,000 to 200,000 per cm, and no gap is given where it ends well below the cells' lowest transitions. The index is at 633 nm, from ε∞ in a finite field, with that spectrum's dispersion.", "check_against_measurements": {"summary": "Against measurements on dense films and bulk glasses of oxides and oxynitrides, this method's mean error, and its root-mean-square error in a change, were: density 1% low and 5% (45 cases); Young's modulus 18% low and 21% (29 cases); index 1% high and 3% (34 cases); dielectric constant κ 3% low and 37% (76 cases); Tauc gap 13% low and 23% (31 cases, and 1 with no value). Over amorphous materials of all sorts, they were 1% high and 2% for 50 bond lengths, and 1% high and 13% for 53 coordination numbers. No formation energy or thermal conductivity was compared.", "properties": {"density": {"bar": "met", "least_change_taken_as_resolved": "12%"}, "Young's modulus": {"bar": "missed, with an error in a change of 21% (23% among films), against a bar of 11% and 64% for predicting no change", "least_change_taken_as_resolved": "26%"}, "refractive index": {"bar": "missed, with an error in a change of 4.1% among films, against a bar of 3.5% and 19% for predicting no change", "least_change_taken_as_resolved": "7%"}, "dielectric constant κ": {"bar": "missed, with an error in a change of 37% (45% among films), against a bar of 15% and 90% for predicting no change", "least_change_taken_as_resolved": "57%"}, "Tauc gap": {"bar": "missed, with an error in a change of 23%, against a bar of 9% and 39% for predicting no change", "least_change_taken_as_resolved": "26%"}, "mean bond length": {"bar": "missed, with an error in a change of 2.7% among films, against a bar of 2% and 22% for predicting no change", "least_change_taken_as_resolved": "4%"}, "mean coordination number": {"bar": "missed, with an error in a change of 13% (15% among films), against a bar of 10% and 69% for predicting no change", "least_change_taken_as_resolved": "17%"}}}, "known_limit": "In the comparison with measurements, five of nine films with much La or Zr had a calculated κ of 1.6 to 1.8 times the measured one, though two of LaLuO₃ had a third too little. So a rise in κ that comes from adding either may not be real.", "density_g_per_cm3": {"mean": 7.826, "standard_error": 0.083, "cells": 6}, "youngs_modulus_gpa": {"mean": 148.743, "standard_error": 10.3, "cells": 6}, "refractive_index": {"mean": 2.133, "standard_error": 0.015, "cells": 4}, "static_dielectric_constant": {"mean": 20.47, "standard_error": 0.784, "cells": 4}, "tauc_gap_ev": {"mean": 5.221, "standard_error": 0.034, "cells": 4}, "mean_coordination": {"mean": 6.493, "standard_error": 0.062, "cells": 6}, "mean_bond_length_angstrom": {"mean": 2.118, "standard_error": 0.003, "cells": 6}, "formation_energy_ev_per_atom": {"mean": -3.7, "standard_error": 0.008, "cells": 6}, "reuss_lower_bound_on_youngs_modulus_gpa": 136.167, "neighbours": {"Hf": {"O": {"number": 6.458, "median_distance_angstrom": 2.11}}, "O": {"Hf": {"number": 1.909, "median_distance_angstrom": 2.11}, "Zr": {"number": 1.337, "median_distance_angstrom": 2.13}}, "Zr": {"O": {"number": 6.542, "median_distance_angstrom": 2.13}}}, "spectrum": {"note": "Near and below the gap it includes the defect states that so fast a quench leaves.", "photon_energy_ev": [4.2, 4.7, 5.2, 5.7, 6.2, 6.7, 7.2, 7.7, 8.2], "epsilon_2": [0.0, 0.0, 0.031, 0.346, 1.235, 2.714, 4.202, 5.226, 5.694]}, "notes_on_the_results": {"remarks": ["HSE06's highest filled and lowest empty levels at Γ, which may be a defect's, lie 5.19, 4.87, 5.09, 5.16 eV apart in the cells. It puts the six levels on each side of the gap 1.13 eV further apart, on average, than r²SCAN does.", "Tauc's line is fitted to the cells' mean r²SCAN spectrum of independent electrons, raised by that much, where α is 30,000 to 200,000 cm⁻¹. α first reaches 10,000 cm⁻¹ at 5.40 eV and 100,000 cm⁻¹ at 6.05 eV.", "The cells' own indices are 2.114, 2.173, 2.104, 2.139, and those cells' mean density is 7.812 g/cm³."]}, "run_times": ["melt and quench on the learned potential PET-MAD-S 1.6 (with VASP's single points, to correct its pressure), 5 runs (99 to 102 atoms): 4,245 to 8,058 s each on 4 vCPUs (AMD EPYC, Intel Xeon).", "r²SCAN+rVV10 relaxation in VASP, 6 runs (99 to 102 atoms): 340 to 834 s each on 16 vCPUs (AMD EPYC, Intel Xeon).", "r²SCAN response to a field in VASP, 4 runs (102 atoms): 1,096 to 2,165 s each on 16 vCPUs (AMD EPYC, Intel Xeon).", "r²SCAN+rVV10 force constants in VASP, 4 runs (102 atoms): 559 to 1,172 s each on 16 vCPUs (AMD EPYC, Intel Xeon).", "r²SCAN+rVV10 elastic constants in VASP, 6 runs (99 to 102 atoms): 813 to 1,940 s each on 16 vCPUs (AMD EPYC, Intel Xeon).", "HSE06 levels in VASP, 4 runs (102 atoms): 239 to 443 s each on 16 vCPUs (AMD EPYC).", "r²SCAN optical spectrum in VASP, 4 runs (102 atoms): 602 to 959 s each on 16 vCPUs (AMD EPYC, Intel Xeon).", "melt and quench on the learned potential PET-MAD-S 1.6 (102 atoms): 8,757 s on 4 vCPUs (AMD EPYC)."]}